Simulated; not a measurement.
{"formula": "Na4HgF7", "space_group": "Cm", "property": "magnetic ground state among collinear orders", "method": {"name": "r²SCAN", "program": "dft", "known_error": "On oxides and halides that come out as metals without a U in our tests, it told rightly whether a magnet has a net moment or is an antiferromagnet in 25 of 44, and gave moments to 32 of 38 that have no magnetic order. Its competing phases and elements may have used any of our builds. Put on one zero, their energies agreed within 0.13 meV per atom in nine of ten, but about one magnetic run in fifty ended in another state."}, "notes": ["The moments are spins alone, and a site's is that within a sphere whose radius is about 0.4 of its atom's shortest bond.", "A label such as F1 counts that element's sites, in the structure's order.", "The values with spin–orbit coupling rest on a further run, with no atom moved and the spins started along c. All the others leave it out.", "Without a U, r²SCAN can turn an insulating oxide or halide with moments into a metal.", "r²SCAN can give a metal moments that are too large, or that the real one lacks, and can choose the wrong order."], "caution": "Some of these results are doubtful; see the notes after them.", "values": {"magnetic_order": "ferromagnetic", "kind_of_order_is_decided_in_this_method": true, "net_moment_μB_per_formula_unit": 1.0, "magnetisation_T": 0.071, "site_moments_μB": {"Hg": 0.2, "F1": 0.12, "F2": 0.11, "F3": 0.09, "F4": 0.09, "F5": 0.12, "F6": 0.15, "F7": 0.12}, "spin_polarisation_at_fermi_level_percent": -100, "whole_band_gap_of_the_insulating_spin_eV": 3.71, "with_spin_orbit": {"sizes_of_spin_moments_μB": {"Hg": 0.2}, "net_spin_moment_μB_per_formula_unit": 0.98}, "without_it_on_the_same_k_points": {"sizes_of_spin_moments_μB": {"Hg": 0.2}, "net_spin_moment_μB_per_formula_unit": 1.0}, "list_of_orders": [{"order": "parallel spins", "energy_meV_per_magnetic_atom": 0}, {"order": "spins opposed in none of the Hg–Hg pairs at 3.28 Å, all at 5.73 Å and all at 9.54 Å", "energy_meV_per_magnetic_atom": 8.7}, {"order": "spins opposed in none of the Hg–Hg pairs at 3.28 Å, all at 5.73 Å and none at 9.54 Å", "energy_meV_per_magnetic_atom": 9.2}, {"order": "spins opposed in none of the Hg–Hg pairs at 3.28 Å, none at 5.73 Å and all at 9.54 Å", "energy_meV_per_magnetic_atom": 12.9}, {"order": "spins opposed in all of the Hg–Hg pairs at 3.28 Å, half at 5.73 Å and all at 9.54 Å", "energy_meV_per_magnetic_atom": 30}]}, "structure": {"cell": {"a": 10.986, "b": 3.28, "c": 9.543, "beta": 107.88}, "sites": [["Na", "2a", 0, 0, 0], ["Na", "2a", 0.1167, 0, 0.397], ["Na", "2a", 0.3064, 0, 0.1535], ["Na", "2a", 0.7038, 0, 0.8313], ["Hg", "2a", 0.9004, 0, 0.5717], ["F", "2a", 0.043, 0, 0.7723], ["F", "2a", 0.2732, 0, 0.6222], ["F", "2a", 0.3449, 0, 0.9289], ["F", "2a", 0.5217, 0, 0.5057], ["F", "2a", 0.6551, 0, 0.0516], ["F", "2a", 0.7578, 0, 0.3682], ["F", "2a", 0.9521, 0, 0.2094]], "relaxed_in": "r²SCAN", "starting_structure": "a calculated one from the Alexandria database"}, "ground_state": {"method": "r²SCAN", "program": "dft", "energy_above_hull_meV_per_atom": 98}, "notes_on_the_results": {"notes": ["By their coarse meshes of k-points, the list's energies can be several meV off.", "The polarisation is averaged over about 0.1 eV, and is negative since it favours the minority spin.", "This is the lowest state found from nine collinear starts. The list's distances and energies, per Hg, are from rougher runs with fewer k-points, on the structure relaxed from parallel spins. With the full k-points, and relaxed only where that promised a gain, the best other state lies 8.7 meV per Hg higher. The list leaves out further states, from +17.6 up.", "The ground state's Fermi level lies about 0.2 eV below a gap of about 3.3 eV, with 1 hole between them for every 12 atoms. It is a half-metal, with its gap in the majority spin."]}}